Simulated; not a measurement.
{"formula": "Ca3Ge2Si2", "space_group": "C2/m", "property": "electric field gradients and quadrupole couplings", "method": {"name": "r²SCAN", "program": "dft", "known_error": "In our tests on 74 crystals, 83 quadrupole couplings of various elements lay typically 10% from the measured ones, and within 25% four times in five, though small ones can be far off."}, "notes": ["The gradients are for atoms at rest. Vzz is the tensor's principal value of largest size. A coupling is the size of eQVzz/h, for the isotope's tabulated quadrupole moment Q (Stone, IAEA, INDC(NDS)-0833, 2021). A site's number counts its element's sites in the structure's order."], "caution": "Some of these results are doubtful; see the notes after them.", "values": {"sites": {"Ca1": {"Vzz_1e21_V_per_m2": -1.72, "asymmetry": 0.49, "Vzz_axis": "along a (towards a neighbouring Si)", "isotope": "43Ca", "quadrupole_coupling_size_MHz": 1.7, "highest_NQR_line_MHz": 0.355}, "Ca2": {"Vzz_1e21_V_per_m2": -1.24, "asymmetry": 0.06, "Vzz_axis": "at 16° to its shortest bond (to Si)", "isotope": "43Ca", "quadrupole_coupling_size_MHz": 1.22, "highest_NQR_line_MHz": 0.261}, "Ge": {"Vzz_1e21_V_per_m2": 10.7, "asymmetry": 1.0, "isotope": "73Ge", "quadrupole_coupling_size_MHz": 50.8, "highest_NQR_line_MHz": 7.74}, "Si": {"Vzz_1e21_V_per_m2": 4.09, "asymmetry": 0.72}}}, "structure": {"cell": {"a": 10.788, "b": 4.414, "c": 7.601, "beta": 116.36}, "sites": [["Ca", "2a", 0, 0, 0], ["Ca", "4i", 0.1785, 0, 0.633], ["Ge", "4i", 0.4749, 0, 0.6587], ["Si", "4i", 0.3015, 0, 0.0665]], "relaxed_in": "r²SCAN", "starting_structure": "a calculated one from the Alexandria database"}, "ground_state": {"method": "r²SCAN", "program": "dft", "energy_above_hull_meV_per_atom": 40, "magnetic_order": "none"}, "notes_on_the_results": {"notes": ["At Ge and Si, a coarser mesh of k-points may change the gradient by up to a quarter, or by 0.04 × 10²¹ V/m² where it is small.", "Where the asymmetry is near 1, Vzz's sign and axis say little."]}, "run_times": {"this_property": ["r²SCAN single point with electric field gradients, 2 runs (7 atoms): 10 s (1,200 k-points) and 21 s (2,673 k-points) on 16 vCPUs (AMD EPYC)."]}}